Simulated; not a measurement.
{"formula": "BaVMoO6", "space_group": "C2", "property": "Bader charges", "method": {"name": "r²SCAN+U (U = 1 eV on V and 2.7 eV on Mo), with Bader's analysis of the density", "program": "our DFT code", "known_error": "In our tests on over 100 crystals, our DFT code's and VASP's mean charges of an element differed by 0.01 e in the median, and by about 0.3 e at most, in perchlorates, where our DFT code's match a calculation with all the electrons."}, "notes": ["A Bader charge is not an oxidation state: in a salt it's usually smaller, and in an alloy it also counts how the atoms share the space.", "Our own script averages the atoms' charges, and gives any maximum of the density on a bond between two like atoms of a non-metal or metalloid to those atoms.", "The remaining notes are on the crystal's structure and ground state.", "r²SCAN+U can choose the wrong magnetic order, or give one to a crystal that really has none.", "A U can give moments to a compound with one d electron that really has none, as it does the metal SrVO₃, and VO₂, whose ions really pair."], "caution": "The crystal's structure or ground state is in some doubt; see the notes after the results.", "values": {"mean_charges_e": {"Ba": 1.72, "V": 2.21, "Mo": 2.89, "O": -1.14}, "mean_basin_volumes_Å3": {"Ba": 25.4, "V": 6.9, "Mo": 8.6, "O": 15.1}}, "structure": {"cell": {"a": 5.072, "b": 9.17, "c": 5.65, "beta": 92.17}, "sites": [["Ba", "2a", 0, 0, 0], ["V", "2b", 0, 0.3418, 0.5], ["Mo", "2b", 0, 0.6654, 0.5], ["O", "4c", 0.109, 0.5036, 0.3135], ["O", "4c", 0.2091, 0.2042, 0.2986], ["O", "4c", 0.2083, 0.7986, 0.3056]], "relaxed_in": "r²SCAN+U (U = 1 eV on V and 2.7 eV on Mo)", "starting_structure": "a calculated one from the Alexandria database"}, "ground_state": {"method": "r²SCAN+U", "program": "our DFT code", "energy_above_hull_meV_per_atom": 91, "magnetic_order": "ferromagnetic", "kind_of_order_is_decided_in_this_method": false}, "notes_on_the_results": {"notes": ["The remaining notes are on the crystal's structure and ground state.", "The magnetic order is undecided, since the lowest states are too close to rank with confidence.", "The gap depends on the order: in r²SCAN+U and on the same k-points, another state, with opposed spins and no net moment, has a gap that is 0.07 eV wider."]}, "run_times": {"this_property": ["Our DFT code, r²SCAN+U single point with Bader charges (9 atoms, 320 k-points, spin-polarised): 27 s on 16 vCPUs (AMD EPYC)."]}}